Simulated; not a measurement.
{"formula": "ThOS", "space_group": "P4/nmm", "property": "Seebeck coefficient against doping and temperature", "of": {"carriers": "holes"}, "method": {"name": "Boltzmann equation at a constant relaxation time, on HSE06's bands with spin–orbit coupling, as our own script fitted them to its levels and r²SCAN's", "program": "The DFT code and BoltzTraP2 26.3.1", "known_error": "In our only tests with gaps over 1 eV in r²SCAN, on three oxides and TiCoSb, whose gaps reach 2.2 eV, it fell short of all 14 measured coefficients, typically by a third."}, "notes": ["BoltzTraP2 interpolated the bands from 98 k-points that symmetry leaves distinct, and misses further points near the edges by about 1 meV.", "Each mass is that of one parabolic band with as many holes and the same conductivity or Seebeck coefficient.", "The values without an axis are for grains of all orientations side by side.", "While one sign of carrier conducts, the coefficient depends on how the relaxation time changes with energy, and not on its length. The second set of values has scattering in proportion to the density of states, which in doped crystals missed measurements by more, nearly always falling short, and sometimes had the wrong sign.", "The highest power factor is sought among the dopings of 10¹⁷ to 10²¹ per cm³ that give the coefficient the carriers' own sign, and leave the Fermi level within 0.5 eV of the gap.", "Doping only moves the Fermi level in the static crystal's bands, which is crude at 10²¹ per cm³. Phonon drag and polarons are left out, and whether the crystal can be so doped or so heated isn't calculated.", "The remaining notes are on the crystal's structure and ground state.", "The gap in r²SCAN is typically 20 to 30% too narrow, by our tests.", "With spin–orbit coupling a gap in r²SCAN is usually too narrow, so it needn't be nearer the real one than the gap without."], "caution": "Some of these results are doubtful; see the notes after them.", "values": {"net_doping_per_cm3": [1e+18, 1e+19, 1e+20, 1e+21], "seebeck_coefficient_microvolt_per_K": {"300 K": [493, 299, 128, 33], "600 K": [589, 392, 203, 67], "900 K": [646, 448, 255, 101]}, "seebeck_coefficient_with_scattering_by_density_of_states_microvolt_per_K": {"300 K": [407, 223, 87, 5], "600 K": [522, 327, 148, 16], "900 K": [579, 382, 192, 35]}, "seebeck_coefficient_by_axis_microvolt_per_K": {"a": {"300 K": [493, 299, 126, 33], "600 K": [588, 390, 202, 69], "900 K": [646, 448, 256, 107]}, "c": {"300 K": [492, 300, 133, 32], "600 K": [593, 396, 207, 60], "900 K": [644, 447, 253, 84]}}, "conductivity_over_relaxation_time_1e18_per_ohm_m_s": {"300 K": [0.041, 0.41, 3.9, 29], "600 K": [0.038, 0.38, 3.7, 28], "900 K": [0.034, 0.34, 3.3, 26]}, "conductivity_over_relaxation_time_by_axis_1e18_per_ohm_m_s": {"a": {"300 K": [0.046, 0.46, 4.4, 32], "600 K": [0.042, 0.42, 4.0, 31], "900 K": [0.038, 0.38, 3.7, 29]}, "c": {"300 K": [0.032, 0.31, 3.0, 24], "600 K": [0.03, 0.3, 2.9, 23], "900 K": [0.027, 0.27, 2.7, 21]}}, "undoped_seebeck_coefficient_microvolt_per_K": {"900 K": -316}, "undoped_seebeck_coefficient_with_scattering_by_density_of_states_microvolt_per_K": {"900 K": -840}, "undoped_seebeck_coefficient_by_axis_microvolt_per_K": {"a": {"900 K": -383}, "c": {"900 K": -63}}, "undoped_conductivity_over_relaxation_time_1e18_per_ohm_m_s": {"900 K": 3.3e-05}, "undoped_conductivity_over_relaxation_time_by_axis_1e18_per_ohm_m_s": {"a": {"900 K": 3.9e-05}, "c": {"900 K": 2e-05}}, "undoped_carriers_of_each_sign_per_cm3": {"900 K": 340000000000000.0}, "fermi_level_below_the_valence_band_top_eV": {"300 K": [-0.07, -0.01, 0.08, 0.31], "600 K": [-0.22, -0.09, 0.04, 0.3], "900 K": [-0.38, -0.2, -0.01, 0.27]}, "conductivity_mass_in_electron_masses": {"300 K": [0.68, 0.69, 0.72, 0.96], "600 K": [0.74, 0.75, 0.77, 1.0], "900 K": [0.82, 0.82, 0.85, 1.1]}, "seebeck_mass_in_electron_masses": {"300 K": [1.0, 1.0, 1.1, 1.1], "600 K": [1.0, 1.1, 1.1, 1.1], "900 K": [1.1, 1.1, 1.1, 1.2]}, "highest_power_factor_over_relaxation_time_1e10_W_per_m_K2_s": {"300 K": 6.4, "600 K": 16, "900 K": 28}, "doping_at_that_power_factor_per_cm3": {"300 K": 9e+19, "600 K": 2e+20, "900 K": 5e+20}, "seebeck_coefficient_at_that_power_factor_microvolt_per_K": {"300 K": 133, "600 K": 145, "900 K": 143}, "gap_of_these_bands_eV": 1.91}, "structure": {"origin_choice": 2, "cell": {"a": 3.977, "c": 6.772}, "sites": [["Th", "2c", 0.25, 0.25, 0.1995], ["O", "2a", 0.75, 0.25, 0], ["S", "2c", 0.25, 0.25, 0.6393]], "relaxed_in": "r²SCAN", "starting_structure": "a measured one from the Crystallography Open Database"}, "ground_state": {"method": "r²SCAN", "program": "dft", "energy_above_hull_meV_per_atom": 0, "magnetic_order": "none"}, "notes_on_the_results": {"notes": ["The bands are r²SCAN's, corrected by a fit to HSE06's own levels at 79 k-points. Near the edges the fit misses a point that is left out of it by about 8 meV, on average.", "The bands have a gap of 1.91 eV, against a gap of 1.41 eV in r²SCAN with spin–orbit coupling. HSE06 places f bands only roughly, so these results would be unreliable if the narrow f bands of Th lay near a band edge, which this calculation doesn't tell.", "Within 0.3 eV of their top, the valence bands have maxima at Γ (one valley) and at Γ (one valley, 0.02 eV lower).", "The undoped values hang on the gap, and the coefficient above all on the assumption that electrons and holes have the same relaxation time. At 900 K they hold only for a perfect crystal, since a real one's defects can outnumber so few carriers. At 900 K the coefficient can be tens of μV/K off, since the sums count no state over 18 kT from the Fermi level. At 300 and 600 K the gap is too wide for the sums to give them."]}, "run_times": {"this_property": ["r²SCAN+SOC single point with band energies (6 atoms, 96 k-points, bands at 50 k-points): 6 s on 16 vCPUs (AMD EPYC).", "r²SCAN+SOC single point with band energies, 3 runs (6 atoms, 96 k-points): from 13 s (bands at 12 k-points) to 16 s (bands at 24 k-points) on 4 vCPUs (AMD EPYC), summing to 43 s.", "Gaussian-process model of a hybrid's correction to the bands, 4 runs: 1 to 2 s each on 4 vCPUs (Intel Xeon), summing to 7 s.", "HSE06+SOC single point with band energies, 3 runs (6 atoms, 75 k-points, light settings): from 30 s to 46 s (both of those: bands at 20 k-points) on 16 vCPUs (AMD EPYC), summing to 2.0 min.", "BoltzTraP2, band interpolation and Boltzmann transport (6 atoms, 5 bands, 98 irreducible k-points): 5 s on 4 vCPUs (Intel Xeon).", "BoltzTraP2, band interpolation and search for valleys (6 atoms, 5 bands, 98 irreducible k-points): 3 s on 4 vCPUs (Intel Xeon).", "Together these used 37 vCPU-minutes."]}}